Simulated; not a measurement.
{"formula": "BiMo2O7(O3)", "space_group": "P2_1/m", "property": "magnetic ground state among collinear orders", "method": {"name": "r²SCAN+rVV10", "program": "dft", "known_error": "On insulators without a U in our tests, it told rightly whether a magnet has a net moment or is an antiferromagnet in 124 of 135, missed measured ordered moments by 0.4 μB on average, and gave an order to 9 of 22 that really have none. Its competing phases and elements may have used one too. Put on one zero, their energies agreed within 0.13 meV per atom in nine of ten, but about one magnetic run in fifty ended in another state."}, "notes": ["The moments are spins alone, and a site's is that within a sphere whose radius is about 0.4 of its atom's shortest bond.", "A label such as O2 counts that element's sites, in the structure's order.", "The values with spin–orbit coupling rest on a further run, with no atom moved and the spins started along c. All the others leave it out."], "caution": "Some of these results are doubtful; see the notes after them.", "values": {"magnetic_order": "ferromagnetic", "kind_of_order_is_decided_in_this_method": false, "net_moment_μB_per_formula_unit": 1.0, "magnetisation_T": 0.064, "site_moments_μB": {"O2": 0.3, "O3": 0.19}, "with_spin_orbit": {"sizes_of_spin_moments_μB": {"O": {"from": 0.0, "to": 0.3}}, "net_spin_moment_μB_per_formula_unit": 1.0}, "without_it_on_the_same_k_points": {"sizes_of_spin_moments_μB": {"O": {"from": 0.0, "to": 0.3}}, "net_spin_moment_μB_per_formula_unit": 1.0}, "list_of_orders": [{"order": "spins opposed in all of the O3–O3 pairs at 4.06 Å, none of the O2–O3 pairs at 5.24 Å and none of the O3–O3 pairs at 5.48 Å", "energy_meV_per_magnetic_atom": -0.1}, {"order": "spins opposed in none of the O3–O3 pairs at 4.06 Å, all of the O2–O3 pairs at 5.24 Å and none of the O3–O3 pairs at 5.48 Å", "energy_meV_per_magnetic_atom": -0.1}, {"order": "spins opposed in none of the O3–O3 pairs at 4.06 Å, none of the O2–O3 pairs at 5.24 Å and all of the O3–O3 pairs at 5.48 Å", "energy_meV_per_magnetic_atom": -0.1}, {"order": "parallel spins", "energy_meV_per_magnetic_atom": 0}]}, "structure": {"cell": {"a": 5.701, "b": 11.502, "c": 6.155, "beta": 115.14}, "sites": [["Bi", "2e", 0.2461, 0.25, 0.1433], ["Mo", "4f", 0.4087, 0.596, 0.2952], ["O", "2e", 0.5148, 0.25, 0.5536], ["O", "2e", 0.9468, 0.25, 0.4288], ["O", "4f", 0.0144, 0.154, 0.3453], ["O", "4f", 0.079, 0.6168, 0.1369], ["O", "4f", 0.4479, 0.0662, 0.3382], ["O", "4f", 0.4498, 0.1243, 0.8942]], "relaxed_in": "r²SCAN+rVV10", "starting_structure": "a calculated one from the Alexandria database"}, "ground_state": {"method": "r²SCAN+rVV10", "program": "dft", "energy_above_hull_meV_per_atom": 133}, "notes_on_the_results": {"notes": ["By their coarse meshes of k-points, the list's energies can be several meV off.", "The magnetic order is undecided, since the lowest states are too close to rank with confidence. One of them has opposed spins and no net moment, and the values are for another.", "This is the lowest state found from ten collinear starts. The list's distances and energies, per magnetic atom, are from rougher runs with fewer k-points, on the structure relaxed from parallel spins. The differences below zero are too small for those runs to tell, and weren't followed up. In the rougher runs, an opposed order at −0.1 meV per magnetic atom has a gap in r²SCAN+rVV10 that is 0.08 eV wider than parallel spins'. The list leaves out further states, from 0.0 up. The atoms that count as magnetic here are 3/10 of the O.", "Where a spin is spread over several atoms, as here, the gap in r²SCAN+rVV10 was typically about half of HSE06's in our tests."]}}